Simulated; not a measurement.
{"formula": "CsCu2Br3", "space_group": "Cmcm", "property": "point defect", "of": {"defect": "Br vacancy", "site": ["Br", "8g", 0.2201, 0.8839, 0.25]}, "method": {"name": "r²SCAN+rVV10 supercell at one k-point, searched from several starting structures in PBEsol, corrected for its size, and set against HSE06's band edges", "program": "VASP 6.6.1, with our DFT code for the band edges and the permittivity, and pydefect 0.10.1 for the correction", "known_error": "Seven anion vacancies' levels were 0.6 eV from measured ones on average; formation energies were 0.5 eV off for Schottky and Frenkel pairs, nearly all in halides, and a like calculation of neutral oxygen vacancies was 0.8 eV off."}, "notes": ["Only the nearest neighbours are listed, so longer bonds may be left out.", "The remaining notes are on the crystal's structure and ground state.", "r²SCAN binds monovalent Cu in halides too weakly against divalent Cu and the metal, by 0.3 to 0.5 eV for each Cu atom in our tests against measurement. So it makes the real CuCl, CuBr and CuI unstable, and halides with less Cu too stable.", "r²SCAN+rVV10 puts Cu's and Ag's filled d levels too high, so such a compound's gap is typically 1 to 2 eV too narrow, and can close."], "caution": "Some of these results are doubtful; see the notes after them.", "structure": {"cell": {"a": 9.556, "b": 12.222, "c": 5.733}, "sites": [["Cs", "4c", 0, 0.1679, 0.25], ["Cu", "8e", 0.365, 0, 0], ["Br", "4c", 0, 0.6316, 0.25], ["Br", "8g", 0.2201, 0.8839, 0.25]], "relaxed_in": "r²SCAN+rVV10", "starting_structure": "a measured one from the Crystallography Open Database"}, "values": {"stable_charges": null, "transition_levels": null, "formation_energy_with_fermi_level_at_valence_band_top_eV": null, "formation_energy_with_fermi_level_in_mid_gap_eV": null}, "ground_state": {"method": "r²SCAN+rVV10", "program": "our DFT code", "energy_above_hull_meV_per_atom": 1, "magnetic_order": "none"}, "notes_on_the_results": {"notes": ["By its imaginary polar vibration the perfect crystal would distort at 0 K, and these numbers are for the undistorted form.", "Charges from +1 to −1 were calculated, in a supercell of 48 atoms whose images lie 11.1 Å apart. There, at one mean-value k-point, away from Γ, VASP relaxed eight defect structures with PBEsol, and then, with r²SCAN+rVV10, the best at each charge that the defect held. A relaxation stops, often at its first step in the second functional, once it is predicted to gain under 4 meV more in the first or 8 meV in the second, and that gain is counted. One that runs out of steps may have up to 50 meV left. The size correction (after Kumagai and Oba) uses a static permittivity taken as 7.1 to 7.5 by axis. In our DFT code's perturbation theory with r²SCAN a polar vibration is imaginary, at 36i cm⁻¹, so the crystal has no static permittivity of its own, and that vibration is taken as real and very soft. Of two sites it is on the one that is lowest at a charge of +1, by 0.43 eV in PBEsol. Its other charges were started only there, and on another site its levels may differ.", "The band edges are HSE06's, by our DFT code, 3.1 eV apart. Aligned by the mean electrostatic potential, HSE06's valence-band top lies 0.94 eV below r²SCAN+rVV10's, and its conduction-band bottom 0.28 eV above r²SCAN+rVV10's, whose gap is 1.87 eV with the supercell's settings. Unless it is said below, a deep level stays put while those edges move, so its depth changes by that edge's shift.", "The defect's levels aren't settled, since the perfect crystal itself gains by the distortion that the defect sets off.", "What follows is what came out all the same, and none of it is settled. Started from the distortion around one of the defect's states, the perfect supercell falls by 0.10 eV in PBEsol, and each state's energy may hold a gain of that kind. As the Fermi level rises through the gap, the defect's charge goes from +1 to −1. (+1/−1) isn't settled: at a charge of 0, the search for a trapped electron found only one that has at most a quarter of its orbital on any one atom, and whose depth this method can't give. Such a carrier can still be a small polaron that one atom shares with its neighbours. By r²SCAN or r²SCAN+rVV10, with the self-interaction taken out, most that we examined had over two thirds of their orbital on seven atoms. Whatever that state's energy, the charges +1 and −1 cross 1.97 eV above the valence-band top and 1.12 eV below the conduction-band bottom, so the donor level is at least that deep. The charge of −1 may not be stable at all, since the state at a charge of 0 may lie lower.", "At a charge of +1, its 2 nearest Cu (at first 2.45 Å away) move about 0.85 Å outwards. At a charge of −1, one Cu atom nearby moves 1.6 Å towards the site, and then has 3 Cu at 2.35 to 2.50 Å and 3 Br at 2.51 to 2.71 Å.", "Formation energy, not settled: 1.72 eV with the Fermi level in mid-gap (0.17 eV at the valence-band top and 1.02 eV at the conduction-band bottom), with a chemical potential, counted from the element at 0 K, of −0.73 eV for Br, in equilibrium with elemental Cu, solid CsCu₂Br₄ from Alexandria and solid Cs₃Cu₂Br₅ from the Materials Project. By these energies the crystal can't form from Br₂ at 1000 K and 1 bar (−1.08 eV for Br), so, of the growths that its competing phases allow, the one that needs the least of that gas is taken, whether or not it is the best. These energies put the crystal 1 meV per atom above its competing phases of other formulas, which is within the functional's error, so it is taken as level with them, which narrows the chemical potentials' range or fixes them.", "These further numbers aren't settled. A state at a charge of 0 isn't counted, since a carrier might trap itself more deeply. If it is counted, then by r²SCAN+rVV10's own states, at +1, 0 and −1, the metastable (+1/0) lies 0.61 eV below the conduction-band bottom. At a charge of 0 the search for a trapped electron found one that is bound by 1.43 eV, but only 18% of it lies on its leading atom. The distortion that traps the electron costs 1.08 eV, so that its light would peak at 0.57 eV.", "The remaining notes are on the crystal's structure and ground state.", "Its volume ends 5% smaller than in the measured structure from which it began, which is beyond the usual error."]}, "run_times": {"this_property": ["Our DFT code, r²SCAN single point, 2 runs (12 atoms): 6 s (32 k-points) and 18 s (120 k-points) on 4 vCPUs (Intel Xeon 6975P-C).", "Our DFT code, r²SCAN single point with band energies, 2 runs (12 atoms, 32 k-points): 9 s (bands at 4 k-points) and 12 s (bands at 55 k-points) on 4 vCPUs (Intel Xeon 6975P-C).", "Our DFT code, HSE06 single point (12 atoms, 36 k-points): 68 s on 16 vCPUs (Intel Xeon).", "Our DFT code, r²SCAN single point with band energies (12 atoms, 54 k-points, bands at 4 k-points): 16 s on 4 vCPUs (Intel Xeon).", "Our DFT code, r²SCAN DFPT Γ-point phonons, permittivity and Born charges with their ground state (12 atoms, 54 k-points, further k-points of its own for the field's response): 82 s on 16 vCPUs (Intel Xeon).", "pydefect, finite-size charge corrections, 10 runs: 1 to 3 s each on 4 vCPUs, summing to 23 s.", "Its runs, timed or not, include those on the perfect crystal, and any on an element, but not those behind its hull of competing phases."]}}